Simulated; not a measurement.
{"formula": "AgSO4", "space_group": "I-4", "property": "band gap and magnetic moments under pressure", "method": {"name": "r²SCAN, from cells of slightly less and more volume with the shape and atoms relaxed, at 0 K", "program": "dft", "known_error": "In our tests of r²SCAN on nine mostly stiff crystals without moments, the gap's dE/d ln V was on average 1.0 eV from the measured one and its dE/dP 7 meV per GPa, though a soft crystal's error per GPa can be many times that, and those tests say nothing of a magnet's slopes."}, "notes": ["The remaining notes are on the crystal's structure and ground state.", "r²SCAN can choose the wrong magnetic order, or give one to a crystal that really has none."], "caution": "Some of these results are doubtful; see the notes after them.", "structure": {"cell": {"a": 5.907, "c": 4.637}, "sites": [["Ag", "2a", 0, 0, 0], ["S", "2c", 0, 0.5, 0.25], ["O", "8g", 0.13, 0.3388, 0.0688]], "relaxed_in": "r²SCAN", "starting_structure": "a calculated one from the Alexandria database"}, "values": {"gap_slope_with_pressure_meV_per_GPa": 20.5, "gap_slope_with_log_volume_eV": -0.54, "least_direct_gap_slope_with_log_volume_eV": -0.32, "log_moment_slope_with_log_volume": -0.24, "hydrostatic_bulk_modulus_GPa": 26.4}, "ground_state": {"method": "r²SCAN", "program": "dft", "energy_above_hull_meV_per_atom": 20, "band_gap_eV": 0.59, "magnetic_order": "antiferromagnetic"}, "notes_on_the_results": {"notes": ["With 2% less and more volume (steps of 0.02 in ln V), and the shape and atoms relaxed, in the same magnetic order, the pressure changes by +0.57 and −0.49 GPa, which is a bulk modulus of 26.4 GPa. Each 1% of volume changes a by 0.11% and c by 0.78%.", "The r²SCAN gap changes by +11 meV when squeezed and by −11 meV when stretched, so dE/d ln V is −0.54 eV and dE/dP is 20.5 meV per GPa.", "The least direct gap changes by +6 meV when squeezed and by −7 meV when stretched, so its dE/d ln V is −0.32 eV and its dE/dP is 12.2 meV per GPa.", "The integral of the spin density's size, which is 0.15 μB per atom, changes by +0.46% when squeezed and by −0.49% when stretched, so d ln m/d ln V is −0.24.", "A slope of under 1 eV in the volume is within the method's error, so even its sign is unsure.", "The remaining notes are on the crystal's structure and ground state.", "The crystal lies 20 meV per atom above another structure of this formula, one from the Materials Project in space group C2/c.", "Another structure of this formula, one from the Materials Project in space group P-1, lies 15 meV per atom below the crystal.", "Without a U, the gap in r²SCAN of a compound with moments on an open d shell can be several times too narrow."]}, "run_times": {"this_property": ["r²SCAN relaxation in a fixed cell, 7 runs (12 atoms, 250 k-points, spin-polarised): from 9 s (2 steps) to 24 s (3 steps) on 16 vCPUs, summing to 2.0 min.", "r²SCAN single point with band energies, 3 runs (12 atoms, 250 k-points, spin-polarised): from 7 s (bands at 27 k-points) to 19 s (bands at 38 k-points) on 16 vCPUs, summing to 45 s.", "Together these used 44 vCPU-minutes."]}}